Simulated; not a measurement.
{"formula": "LiBaLaSe3", "space_group": "Cmcm", "property": "Bader charges", "method": {"name": "r²SCAN+rVV10, with Bader's analysis of the density", "program": "our DFT code", "known_error": "In our tests on over 100 crystals, our DFT code's and VASP's mean charges of an element differed by 0.01 e in the median, and by about 0.3 e at most, in perchlorates, where our DFT code's match a calculation with all the electrons."}, "notes": ["Sites are numbered by element in the order of the structure's list, and are given only where an element's atoms differ by 0.05 e or more.", "A Bader charge is not an oxidation state: in a salt it's usually smaller, and in an alloy it also counts how the atoms share the space.", "Our own script averages the atoms' charges, and gives any maximum of the density on a bond between two like atoms of a non-metal or metalloid to those atoms.", "The remaining notes are on the crystal's structure and ground state.", "The gap in r²SCAN+rVV10 is typically 20 to 30% too narrow, by our tests."], "structure": {"cell": {"a": 4.376, "b": 13.942, "c": 11.205}, "sites": [["Li", "4c", 0, 0.4716, 0.25], ["Ba", "4c", 0, 0.7475, 0.25], ["La", "4a", 0, 0, 0], ["Se", "4c", 0, 0.0722, 0.25], ["Se", "8f", 0, 0.3628, 0.0696]], "relaxed_in": "r²SCAN+rVV10", "starting_structure": "a calculated one from the Open Quantum Materials Database"}, "values": {"mean_charges_e": {"Li": 0.87, "Ba": 1.48, "La": 1.83, "Se": -1.39}, "charges_of_unlike_sites_e": {"Se1": -1.43, "Se2": -1.37}, "mean_basin_volumes_Å3": {"Li": 3.6, "Ba": 28.2, "La": 21.8, "Se": 39.1}}, "ground_state": {"method": "r²SCAN+rVV10", "program": "our DFT code", "energy_above_hull_meV_per_atom": 0, "magnetic_order": "none"}, "run_times": {"this_property": ["Our DFT code, r²SCAN+rVV10 single point with Bader charges (12 atoms, 108 k-points): 33 s on 4 vCPUs (AMD EPYC)."]}}